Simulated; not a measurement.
{"formula": "SrMnRhAs2", "space_group": "I-4m2", "property": "magnetic moments under pressure", "method": {"name": "r²SCAN, from cells of slightly less and more volume with the shape and atoms relaxed, at 0 K", "program": "dft", "known_error": "In our tests of r²SCAN on three strongly magnetic metals, the net moment's fall with pressure was within 12% of the measured one in two of them, but three times too small in YFe₂, and in 29 crystals whose d ln m/d ln V was 1 or more, another meta-GGA found no magnetic order in half, and typically differed by a factor of two in the rest."}, "notes": ["The remaining notes are on the crystal's structure and ground state.", "r²SCAN can give a metal moments that are too large, or that the real one lacks, and can choose the wrong order."], "caution": "The crystal's structure or ground state is in some doubt; see the notes after the results.", "values": {"log_moment_slope_with_log_volume": 0.39, "hydrostatic_bulk_modulus_GPa": 67.7}, "structure": {"cell": {"a": 4.063, "c": 12.236}, "sites": [["Sr", "2a", 0, 0, 0], ["Mn", "2c", 0, 0.5, 0.25], ["Rh", "2d", 0, 0.5, 0.75], ["As", "4e", 0, 0, 0.3671]], "relaxed_in": "r²SCAN", "starting_structure": "a calculated one from the Alexandria database"}, "ground_state": {"method": "r²SCAN", "program": "dft", "energy_above_hull_meV_per_atom": 61, "magnetic_order": "antiferromagnetic"}, "notes_on_the_results": {"notes": ["With 2% less and more volume (steps of 0.02 in ln V), and the shape and atoms relaxed, in the same magnetic order, the pressure changes by +1.41 and −1.30 GPa, which is a bulk modulus of 67.7 GPa. Each 1% of volume changes a by 0.23% and c by 0.54%.", "The integral of the spin density's size, which is 0.87 μB per atom, changes by −0.80% when squeezed and by +0.78% when stretched, so d ln m/d ln V is 0.39.", "The remaining notes are on the crystal's structure and ground state.", "In its magnetic order, a distortion strains the crystal by up to 0.4% and shifts atoms by up to 0.02 Å, which is averaged out in the structure that is given."]}, "run_times": {"this_property": ["r²SCAN relaxation in a fixed cell, 7 runs (10 atoms, 480 k-points, spin-polarised): from 30 s (1 step) to 76 s (5 steps) on 16 vCPUs (AMD EPYC), summing to 6.4 min."]}}